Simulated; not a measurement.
{"formula": "Li2TlPS4", "space_group": "I-42m", "property": "electric field gradients and quadrupole couplings", "method": {"name": "r²SCAN", "program": "dft", "known_error": "In our tests on 74 crystals, 83 quadrupole couplings of various elements lay typically 10% from the measured ones, and within 25% four times in five, though small ones can be far off."}, "notes": ["The gradients are for atoms at rest. Vzz is the tensor's principal value of largest size. A coupling is the size of eQVzz/h, for the isotope's tabulated quadrupole moment Q (Stone, IAEA, INDC(NDS)-0833, 2021).", "Spin–orbit coupling is left out, which can move the gradients at and beside Tl. In our tests it moved some heavy elements' by next to nothing, and Bi's in Bi₂Se₃ by over half.", "We haven't compared a gradient at Tl with measurement, so the known error doesn't cover it.", "The remaining notes are on the crystal's structure and ground state.", "The gap in r²SCAN is typically 20 to 30% too narrow, by our tests."], "structure": {"cell": {"a": 6.539, "c": 8.142}, "sites": [["Li", "4d", 0, 0.5, 0.25], ["Tl", "2a", 0, 0, 0], ["P", "2b", 0, 0, 0.5], ["S", "8i", 0.1825, 0.1825, 0.3564]], "relaxed_in": "r²SCAN", "starting_structure": "a calculated one from the Alexandria database"}, "values": {"sites": {"Li": {"Vzz_1e21_V_per_m2": 0.132, "asymmetry": 0.0, "Vzz_axis": "along c", "isotope": "7Li", "quadrupole_coupling_size_MHz": 0.128, "highest_NQR_line_MHz": 0.064}, "Tl": {"Vzz_1e21_V_per_m2": 2.7, "asymmetry": 0.0}, "P": {"Vzz_1e21_V_per_m2": -0.35, "asymmetry": 0.0}, "S": {"Vzz_1e21_V_per_m2": 18.9, "asymmetry": 0.01, "isotope": "33S", "quadrupole_coupling_size_MHz": 31.7, "highest_NQR_line_MHz": 15.9}}}, "ground_state": {"method": "r²SCAN", "program": "dft", "energy_above_hull_meV_per_atom": 6, "magnetic_order": "none"}, "run_times": {"this_property": ["r²SCAN single point with electric field gradients (8 atoms, 6×6×6 k-mesh): 15 s on 4 vCPUs (Intel Xeon)."]}}